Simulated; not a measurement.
{"formula": "K3(BF4)F2", "space_group": "Cmc2_1", "property": "relaxed structure and formation energy", "method": {"name": "r²SCAN", "program": "dft", "known_error": "On oxides and halides in our tests, it missed measured formation enthalpies by 0.07 eV per atom and volumes by 1% on average. Its competing phases and elements may have used any of our builds. Put on one zero, their energies agreed within 0.13 meV per atom in nine of ten, but about one magnetic run in fifty ended in another state."}, "notes": ["The hull is built from a list of measured and predicted phases of these elements, in the same method. Most of those were relaxed by a learned potential and then loosely by DFT, which in a few left the potential's cell as it was.", "A label such as K1 counts that element's sites, in the structure's order.", "The formation energy is relative to bcc K, α-rhombohedral B and F₂ molecules.", "Our list of phases has no other structure of this formula, so none was compared.", "The gap of a halide in r²SCAN is typically 25 to 35% too narrow, by our tests."], "structure": {"cell": {"a": 11.778, "b": 8.238, "c": 6.848}, "sites": [["K", "4a", 0, 0.0435, 0], ["K", "8b", 0.2261, 0.3487, 0.1087], ["B", "4a", 0, 0.3627, 0.6855], ["F", "4a", 0, 0.2807, 0.509], ["F", "4a", 0, 0.4703, 0.1559], ["F", "8b", 0.0971, 0.316, 0.7931], ["F", "8b", 0.1617, 0.0718, 0.2708]], "relaxed_in": "r²SCAN", "before_relaxation": {"source": "a calculated one from the Alexandria database", "space_group": "Cmc2_1", "cell": {"a": 11.799, "b": 8.87, "c": 6.734}, "sites": [["K", "4a", 0, 0.0291, 0], ["K", "8b", 0.2179, 0.3548, 0.1313], ["B", "4a", 0, 0.3438, 0.6959], ["F", "4a", 0, 0.2794, 0.5061], ["F", "4a", 0, 0.4978, 0.1837], ["F", "8b", 0.0974, 0.2924, 0.8026], ["F", "8b", 0.1652, 0.0769, 0.2675]]}}, "values": {"formation_energy_eV_per_atom": -3.062, "energy_above_hull_meV_per_atom": 62, "cohesive_energy_eV_per_atom": 4.46, "band_gap_eV": 6.48, "gap_is_direct": true, "least_direct_gap_eV": 6.48, "density_g_per_cm3": 2.42, "volume_Å3_per_atom": 16.61, "magnetic_order": "none", "dimensions_of_bonding": 3, "is_polar": true, "nearest_neighbours_Å": {"B–F": 1.38, "K–F": 2.52}, "neighbours": {"K1": "7 F (2 at 2.64, 3 at 2.67 and 2 at 2.89 Å)", "K2": "6 F at 2.52 to 2.86 Å [2 more F at 3.40 to 3.47 Å]", "B": "4 F (1 at 1.38, 1 at 1.39 and 2 at 1.41 Å)", "F1": "1 B at 1.38 Å and 1 K at 2.67 Å", "F2": "1 B at 1.39 Å and 2 K at 2.86 Å", "F3": "1 B at 1.41 Å and 3 K (1 at 2.66, 1 at 2.79 and 1 at 2.89 Å)", "F4": "5 K at 2.52 to 2.74 Å"}, "shortest_distances_of_other_pairs_Å": {"K–K": 3.5}, "lowest_mixture_of_other_formulas": [{"formula": "KBF4", "space_group": "Pnma", "share_of_atoms": 0.6, "formation_energy_eV_per_atom": -3.254, "structure_is_from": "the Materials Project"}, {"formula": "KF", "space_group": "Fm-3m", "share_of_atoms": 0.4, "formation_energy_eV_per_atom": -2.929, "structure_is_from": "the Materials Project"}], "energy_above_that_mixture_meV_per_atom": 62}, "notes_on_the_results": {"notes": ["DFT reaches this structure both by itself and after a learned potential has taken the relaxation's first steps. No distortion of lower symmetry was looked for, except any that an order of spins or orbitals brings, so the crystal may be unstable against one.", "No moments survive from a start with parallel spins.", "The band gap is direct, at Γ. The valence bands are as high at a point near k = (0.6, 0, 0), to within 0.01 eV. Here k is in the reciprocal axes of the conventional cell."]}, "run_times": {"relaxation_and_ground_state": ["The learned potential PET-MAD, first guess at the structure, which DFT may not use (20 atoms): 11 s on 4 vCPUs (AMD EPYC).", "r²SCAN single point, 3 runs (20 atoms): from 35 s (36 k-points, spin-polarised) to 42 s (128 k-points) on 4 vCPUs (Intel Xeon), summing to 1.9 min.", "r²SCAN relaxation (20 atoms, 36 k-points, 9 steps): 24 s on 16 vCPUs (Intel Xeon).", "r²SCAN relaxation, 2 runs (20 atoms, 3×3×3 k-mesh): 16 s (2 steps) and 26 s (7 steps) on 4 vCPUs (Intel Xeon).", "r²SCAN single point with band energies (20 atoms, 36 k-points, bands at 59 k-points): 26 s on 16 vCPUs (Intel Xeon).", "r²SCAN single point with band energies (20 atoms, 36 k-points, bands at 19 k-points): 36 s on 4 vCPUs (Intel Xeon).", "Together these used 27 vCPU-minutes."]}}